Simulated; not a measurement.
{"formula": "SmRh2", "space_group": "Fd-3m", "property": "relaxed structure and ground state", "method": {"name": "revPBE+D3", "program": "our DFT code", "in_general": "The crystal is relaxed with density functional theory in our DFT code, a plane-wave PAW code, using revPBE+D3, with spin. That is revPBE, a GGA functional, with the D3(BJ) correction for dispersion forces. DFT starts from a learned potential's guess (PET-MAD or PET-OMat) where that lies near the starting structure, and from the starting structure too where the guess goes far. A few collinear magnetic orders are tried wherever a moment survives, and the relaxation keeps the starting symmetry unless such an order lowers it. All this is at 0 K, for perfectly ordered crystals, without zero-point energy, spin–orbit coupling or a Hubbard U.", "caveats": ["Holding 4f in the core can leave false steps in formation energy against La and Lu, which keep it in the valence. We haven't measured them in revPBE+D3. A frozen 4f shell overstates the lanthanides' contraction. In our r²SCAN tests against measured cells, insulators' volumes were typically 2% too large with Pr or Nd and 1 to 2% too small with Dy to Tm, against 0.5% too large with Y, La or Lu.", "Our PAW files hold the 4f electrons of Sm in the core, as those of a trivalent ion, so its 4f moments and levels are left out unless a method treats that shell by name."]}, "notes": ["Sm is calculated as trivalent, with its 4f electrons held in the core, so their moment and levels are left out. Its PAW file is pslibrary's, regenerated by Quantum ESPRESSO 7.5's atomic code with an added f projector that was set by agreement with VASP.", "Holding 4f in the core can leave false steps in formation energy against La and Lu, which keep it in the valence. We haven't measured them in revPBE+D3. A frozen 4f shell overstates the lanthanides' contraction. In our r²SCAN tests against measured cells, insulators' volumes were typically 2% too large with Pr or Nd and 1 to 2% too small with Dy to Tm, against 0.5% too large with Y, La or Lu."], "values": {"volume_Å3_per_atom": 17.54, "density_g_per_cm3": 11.24, "formation_energy_eV_per_atom": -0.665, "band_gap_eV": 0.0, "magnetic_order_without_4f_moments": "none"}, "structure": {"origin_choice": 2, "cell": {"a": 7.495}, "sites": [["Sm", "8a", 0.125, 0.125, 0.125], ["Rh", "16d", 0.5, 0.5, 0.5]], "relaxed_in": "revPBE+D3", "starting_structure": "a measured one from the Crystallography Open Database", "before_relaxation": {"space_group": "Fd-3m", "origin_choice": 2, "cell": {"a": 7.54}, "sites": [["Sm", "8a", 0.125, 0.125, 0.125], ["Rh", "16d", 0.5, 0.5, 0.5]]}}, "measured": ["Measured at an unlisted temperature: a = 7.540 Å (Zeitschrift für Metallkunde 64, 197, 1973; COD 1538084). The relaxed volume is 1.8% smaller."], "notes_on_the_results": {"notes": ["Relaxed SmRh₂: space group Fd-3m, 6 atoms in the primitive cell, 17.54 Å³ per atom, 11.24 g/cm³", "Neighbours: Sm has 12 Rh at 3.11 Å and 4 Sm at 3.25 Å. Rh has 6 Rh at 2.65 Å and 6 Sm at 3.11 Å [icosahedron].", "Formation energy: −0.665 eV per atom, from rhombohedral Sm (space group R-3m) and fcc Rh (space group Fm-3m).", "Magnetism: no moments. No lower state came from starting with parallel spins. Sm's 4f moment is left out, since its 4f electrons are held in the core.", "Band gap (revPBE+D3): none, so it is a metal. The density of states at the Fermi level, averaged over about 0.1 eV, is 0.47 per eV per atom."]}, "run_times": {"this_calculation": ["The learned potential PET-OMat, first guess at the structure, which DFT may not use (6 atoms): 7 s on 4 vCPUs (AMD EPYC).", "Our DFT code, revPBE+D3 single point, 5 runs (6 atoms): from 2 s (7×7×7 k-mesh, light settings) to 6 s (7×7×7 k-mesh, spin-polarised, light settings) on 4 vCPUs (AMD EPYC), summing to 20 s.", "Our DFT code, revPBE+D3 relaxation (6 atoms, 7×7×7 k-mesh, 5 steps): 9 s on 4 vCPUs (AMD EPYC).", "Our DFT code, revPBE+D3 single point with band energies (6 atoms, 432 k-points, bands at 83 k-points): 5 s on 4 vCPUs (AMD EPYC).", "s-dftd3, D3 dispersion energies at several volumes (6 atoms): 1 s on 4 vCPUs (AMD EPYC).", "Together these used 2.8 vCPU-minutes."]}}